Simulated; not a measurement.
{"material": "amorphous Sb₃₅Ge₇Te₅₈", "nominal_atomic_percent": {"Ge": 7.0, "Sb": 35.0, "Te": 58.0}, "how_its_cells_were_made": "A learned potential (a NEP) cooled 6 melts of about 100 atoms (starting temperature 1200 K) at 0.7 to 6.3 K/ps, under 0.3 GPa, and another, PET-MAD, annealed them. VASP, in r²SCAN+rVV10 without spin, then relaxed each glass's atoms and volume at 0 K. The melts were cooled under a load, which was chosen to bring six trial glasses near their measured densities. So fast a quench leaves more disorder than a real glass has, and the composition may really crystallise or unmix.", "remarks": ["Some of these results are doubtful; see the notes after them."], "cell": "Number 1 of 5. One cell's values scatter about the glass's.", "atoms_in_the_cell": {"Ge": 7, "Sb": 34, "Te": 57}, "structure": {"method": "A learned potential's quench, last relaxed in r²SCAN+rVV10 by our DFT code.", "cubic_cell_side_angstrom": 15.109, "positions_angstrom": {"Ge": [[7.53, 13.75, 2.21], [7.62, 15.02, 10.29], [7.42, 1.58, 5.32], [0.38, 14.81, 13.47], [9.14, 3.9, 7.55], [5.27, 14.18, 3.07], [6.06, 9.03, 4.45]], "Sb": [[11.08, 3.1, 2.64], [0.81, 2.28, 1.97], [0.2, 8.06, 10.8], [11.63, 0.15, 11.07], [6.27, 4.07, 10.92], [0.49, 5.97, 14.45], [8.48, 8.86, 5.69], [9.62, 9.58, 13.31], [6.13, 7.1, 13.34], [3.58, 7.42, 1.72], [3.2, 1.44, 5.09], [8.38, 2.16, 14.52], [1.63, 12.38, 9.99], [12.65, 4.62, 10.04], [14.99, 14.32, 6.63], [11.91, 3.64, 13.75], [6.46, 9.75, 1.77], [14.25, 11.49, 3.5], [10.38, 11.85, 9.16], [7.42, 11.26, 7.21], [15.09, 6.41, 6.93], [12.8, 11.24, 12.21], [10.75, 14.09, 4.34], [4.33, 1.7, 13.39], [3.15, 1.77, 7.95], [4.11, 12.99, 15.05], [10.97, 6.79, 5.77], [0.12, 10.36, 7.35], [10.5, 10.53, 3.22], [0.29, 2.03, 7.37], [7.4, 7.34, 7.98], [5.48, 5.08, 6.21], [14.5, 6.46, 3.35], [14.06, 0.03, 2.22]], "Te": [[8.69, 0.97, 2.93], [3.63, 3.24, 11.16], [13.62, 2.31, 11.38], [2.23, 6.98, 12.47], [12.91, 14.18, 13.47], [0.96, 9.64, 4.77], [7.39, 9.65, 9.55], [9.74, 2.73, 12.1], [11.48, 12.77, 1.74], [12.57, 6.34, 12.26], [10.89, 1.94, 7.97], [0.82, 2.2, 14.17], [7.36, 12.45, 0.04], [11.72, 1.27, 0.57], [0.15, 8.16, 1.13], [8.94, 4.79, 5.07], [0.42, 10.56, 12.43], [1.1, 13.1, 0.16], [12.78, 1.03, 4.55], [2.54, 13.62, 7.5], [2.08, 8.8, 8.72], [0.28, 5.15, 9.45], [6.15, 9.93, 13.12], [5.19, 3.2, 4.06], [9.24, 13.05, 11.47], [4.26, 11.89, 10.94], [13.19, 8.38, 7.71], [5.72, 13.41, 9.12], [9.72, 4.6, 0.55], [12.48, 11.87, 5.64], [4.11, 0.81, 1.6], [4.86, 10.59, 6.21], [12.92, 13.15, 9.46], [8.91, 6.89, 12.79], [2.81, 4.94, 0.73], [1.48, 14.98, 11.13], [6.07, 3.79, 14.41], [12.22, 9.39, 14.37], [0.93, 13.77, 4.04], [3.97, 11.96, 2.59], [11.1, 9.45, 10.59], [5.68, 14.63, 5.62], [9.33, 14.94, 7.11], [6.33, 6.83, 1.43], [3.2, 4.68, 7.77], [5.45, 6.69, 10.43], [3.97, 7.27, 4.62], [8.21, 12.04, 4.08], [12.96, 4.71, 6.01], [13.73, 4.19, 1.7], [9.14, 8.92, 1.26], [3.62, 10.21, 14.21], [0.95, 3.31, 4.95], [6.58, 0.05, 12.82], [6.72, 2.98, 8.13], [11.88, 7.4, 3.1], [9.74, 5.99, 9.0]]}}, "density": {"method": "The volume that VASP's r²SCAN+rVV10 gave after the learned potential's quench.", "known_error": "It was about 4% under the measured density in 32 chalcogenide glasses and films.", "g_per_cm3": 5.74}, "thermal_conductivity": {"method": "Calculated by the harmonic theory of Allen and Feldman, in r²SCAN+rVV10 without spin, by our plane-wave PAW DFT code. That relaxed the cell's atoms again at its volume, to 0.003 eV/Å, and found its force constants by perturbation theory, at 300 eV and Γ. They were interpolated to 4×4×4 wavevectors, with the long-ranged forces of the Born charges. A mode's diffusivity sums its couplings to the others by the heat flux, and we gave that sum's delta function a Gaussian's standard deviation of 0.27 meV, which is four spacings of the lower half of the modes. The modes have Bose–Einstein statistics, and the structure is frozen at every temperature. Anharmonicity, the long free paths of sound waves, any electrons' heat and a film's interfaces are left out.", "known_error": "It usually reads low, and it failed its check on changes. For about 35 chalcogenide glasses and films at room temperature, it gave a median of about 0.75 of the measured value, and 0.6 to 1.15 for eight in ten. Most bulk selenides read about 0.7, as did Ge₂Sb₂Te₅, the best-measured film, while one laboratory's films and two Te-rich glasses mostly read high. It followed the changes among bulk Ge–Ga–Se glasses, but among like tellurides it did worse than assuming none. Other temperatures are unchecked, and many such glasses soften or crystallise below 600 K.", "at_300_k_w_per_m_k": 0.142, "along_x_y_and_z_at_300_k_w_per_m_k": [0.138, 0.144, 0.142], "by_temperature_w_per_m_k": {"100 K": 0.133, "150 K": 0.138, "200 K": 0.14, "250 K": 0.141, "300 K": 0.142, "400 K": 0.142, "500 K": 0.142, "600 K": 0.142}}, "dielectric_response": {"method": "Perturbation theory in r²SCAN+rVV10 by our DFT code, on one shifted k-point, with the ions' part from the harmonic modes at Γ. One soft mode can dominate that part in a cell.", "known_error": "These weren't checked against measurements, and defect levels in a quenched cell's gap can inflate them. In 99 chalcogenide cells the electronic constant was a median 6% above that of a method in VASP, and the static one 9%. In this cell, the program warned that the k-points may be too few for this response.", "electronic_dielectric_constant": 19.1, "static_dielectric_constant": 42.8, "mean_born_charges_e": {"Ge": 2.19, "Sb": 2.92, "Te": -2.01}}, "notes_on_the_results": {"remarks": ["3 of the 6 melts showed Bragg peaks at first, and ended amorphous only when cooled again, faster.", "1 of the 6 melts ended with crystallites or stacked layers, and is left out."]}, "run_times": ["r²SCAN+rVV10 relaxation, perturbation theory with a field and Allen–Feldman sums in our DFT code (98 atoms): 3,039 s on 16 vCPUs (AMD EPYC)."]}